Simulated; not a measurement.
{"formula": "Cs2La2HfSe6", "space_group": "C2/m", "property": "band gap", "method": {"name": "HSE06, without phonons or spin–orbit coupling, but for the values that name the coupling", "program": "dft", "known_error": "In our tests on 150 semiconductors to which it gave 1 to 4 eV, HSE06 missed the measured gap by 0.3 eV on average, and was up to about 1 eV too narrow in ionic ones."}, "notes": ["The change that spin–orbit coupling makes to the gap is from HSE06 made self-consistent with it.", "In our tests on 16 gaps under 4 eV, HSE06 with the coupling was 0.2 eV narrower than measured on average, and it can be 1 eV narrower in an ionic crystal.", "Coordinates of k are in the reciprocal axes of the conventional cell."], "structure": {"cell": {"a": 7.378, "b": 12.624, "c": 8.801, "beta": 106.96}, "sites": [["Cs", "4g", 0, 0.1737, 0], ["La", "4h", 0, 0.3335, 0.5], ["Hf", "2c", 0, 0, 0.5], ["Se", "4i", 0.2361, 0, 0.3159], ["Se", "8j", 0.217, 0.1512, 0.6854]], "relaxed_in": "r²SCAN+rVV10", "starting_structure": "a calculated one from the Alexandria database"}, "values": {"band_gap_eV": 2.66, "gap_type": "indirect", "valence_top_at": "Γ", "conduction_bottom_at": "zone-boundary point k = (0, 1, 0)", "least_direct_gap_eV": 2.83, "least_direct_gap_at": "zone-boundary point k = (0, 1, 0)", "band_gap_with_spin_orbit_eV": 2.5, "least_direct_gap_with_spin_orbit_eV": 2.81}, "ground_state": {"method": "r²SCAN+rVV10", "program": "dft", "energy_above_hull_meV_per_atom": 39, "band_gap_eV": 2.21, "band_gap_with_spin_orbit_eV": 2.08, "magnetic_order": "none"}, "run_times": {"this_property": ["HSE06 single point with band energies (11 atoms, 24 k-points, bands at 3 k-points): 27 s on 16 vCPUs (Intel Xeon).", "HSE06 single point (11 atoms, 12 k-points): 11 s on 16 vCPUs (Intel Xeon).", "HSE06+SOC single point (11 atoms, 12 k-points): 1.8 min on 16 vCPUs (Intel Xeon).", "Together these used 39 vCPU-minutes."]}}